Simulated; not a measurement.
{"formula": "V2IBr5", "space_group": "P1", "property": "electric field gradients and quadrupole couplings", "method": {"name": "r²SCAN+U+rVV10 (U = 1 eV on V)", "program": "dft", "known_error": "In our tests on 74 crystals, none a known magnet or with a U, 83 quadrupole couplings lay typically 10% from the measured ones, but small ones can be far off, and in four salts with nearly degenerate d orbitals Fe's Mössbauer splittings were mostly 1.6 to 3 times too large."}, "notes": ["The gradients are for atoms at rest. Vzz is the tensor's principal value of largest size. A coupling is the size of eQVzz/h, for the isotope's tabulated quadrupole moment Q (Stone, IAEA, INDC(NDS)-0833, 2021). A site's number counts its element's sites in the structure's order.", "Spin–orbit coupling is left out, which can move the gradients at and beside I. In our tests it moved some heavy elements' by next to nothing, and Bi's in Bi₂Se₃ by over half.", "The gradients are those of the magnetic state, whose order, uneven filling of the orbitals or slight distortion can give a site a gradient or an asymmetry that the structure's symmetry forbids. Where it makes a site's atoms differ, the largest is given. An NQR line leaves out the hyperfine field of that order, which would split it.", "The remaining notes are on the crystal's structure and ground state.", "In our tests on five chlorides and bromides, the gap in r²SCAN with a U was up to 1.5 eV too narrow.", "r²SCAN+U+rVV10 can choose the wrong magnetic order, or give one to a crystal that really has none.", "With a U, an order of the d orbitals can distort a crystal far more than it really does."], "caution": "The crystal's structure or ground state is in some doubt; see the notes after the results.", "values": {"sites": {"V1": {"Vzz_1e21_V_per_m2": -6.85, "asymmetry": 0.71, "isotope": "51V", "quadrupole_coupling_size_MHz": 8.61, "highest_NQR_line_MHz": 1.75}, "V2": {"Vzz_1e21_V_per_m2": -7.02, "asymmetry": 0.69, "isotope": "51V", "quadrupole_coupling_size_MHz": 8.83, "highest_NQR_line_MHz": 1.8}, "I": {"Vzz_1e21_V_per_m2": -31.3, "asymmetry": 0.57, "isotope": "127I", "quadrupole_coupling_size_MHz": 520, "highest_NQR_line_MHz": 148}, "Br1": {"Vzz_1e21_V_per_m2": -20.5, "asymmetry": 0.39, "Vzz_axis": "at 90° to its shortest bond (to V)", "isotope": "79Br", "quadrupole_coupling_size_MHz": 153, "highest_NQR_line_MHz": 78.3}, "Br2": {"Vzz_1e21_V_per_m2": -21.0, "asymmetry": 0.36, "Vzz_axis": "at 89° to its shortest bond (to V)", "isotope": "79Br", "quadrupole_coupling_size_MHz": 156, "highest_NQR_line_MHz": 79.9}, "Br3": {"Vzz_1e21_V_per_m2": -20.7, "asymmetry": 0.36, "Vzz_axis": "at 90° to its shortest bond (to V)", "isotope": "79Br", "quadrupole_coupling_size_MHz": 154, "highest_NQR_line_MHz": 78.8}, "Br4": {"Vzz_1e21_V_per_m2": -20.5, "asymmetry": 0.32, "Vzz_axis": "at 90° to its shortest bond (to V)", "isotope": "79Br", "quadrupole_coupling_size_MHz": 153, "highest_NQR_line_MHz": 77.9}, "Br5": {"Vzz_1e21_V_per_m2": -20.0, "asymmetry": 0.36, "Vzz_axis": "at 89° to its shortest bond (to V)", "isotope": "79Br", "quadrupole_coupling_size_MHz": 149, "highest_NQR_line_MHz": 76.4}}}, "structure": {"cell": {"a": 6.264, "b": 6.576, "c": 6.584, "alpha": 118.43, "beta": 90.86, "gamma": 90.09}, "sites": [["V", "1a", 0, 0, 0], ["V", "1a", 0.4955, 0.9993, 0.0002], ["I", "1a", 0.7441, 0.3336, 0.333], ["Br", "1a", 0.243, 0.9877, 0.3003], ["Br", "1a", 0.2477, 0.2998, 0.9892], ["Br", "1a", 0.2516, 0.6976, 0.698], ["Br", "1a", 0.747, 0.7007, 0.0082], ["Br", "1a", 0.7521, 0.0084, 0.701]], "relaxed_in": "r²SCAN+U+rVV10 (U = 1 eV on V)", "starting_structure": "a calculated one from the Open Quantum Materials Database"}, "ground_state": {"method": "r²SCAN+U+rVV10", "program": "dft", "energy_above_hull_meV_per_atom": 41, "magnetic_order": "antiferromagnetic"}, "notes_on_the_results": {"notes": ["By Löwdin's projections, Br2's p orbital along the axis of Vzz holds 1.90 electrons, and the two across it 1.73 each on average; Br3's p orbital along the axis of Vzz holds 1.91 electrons, and the two across it 1.74 each on average; Br4's p orbital along the axis of Vzz holds 1.90 electrons, and the two across it 1.73 each on average. These counts move charge from anions to cations, so they compare only between sites with like neighbours, and to about 0.03 electron. In our tests an imbalance of under 0.2 electron followed the gradient poorly.", "The remaining notes are on the crystal's structure and ground state.", "The crystal's structure is within 0.1 Å of space group Cm.", "The crystal's relaxation began in space group Amm2 with 8 atoms in the primitive cell, and didn't keep that symmetry.", "The electrons with a U may settle in several states, and this is the lowest that a search found in this cell."]}, "run_times": {"this_property": ["r²SCAN+U+rVV10 single point with electric field gradients (16 atoms, 90 k-points, spin-polarised): 1.8 min on 16 vCPUs (Intel Xeon).", "r²SCAN+U+rVV10 single point (16 atoms, 90 k-points, spin-polarised): 2.1 min on 16 vCPUs (Intel Xeon).", "Together these used 62 vCPU-minutes."]}}